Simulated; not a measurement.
{"formula": "C10H18O4Pb", "space_group": "P-1", "property": "relaxed structure and formation energy", "method": {"name": "r²SCAN+rVV10", "program": "dft", "known_error": "On molecular and organic crystals with hydrogen in our tests, none with a Hubbard U, it put 14 formation energies 0.1 eV per atom below their measured enthalpies, and made volumes 5% too small, on average. Its competing phases and elements may have used any of our builds. Put on one zero, their energies agreed within 0.13 meV per atom in nine of ten, but about one magnetic run in fifty ended in another state."}, "notes": ["The values with spin–orbit coupling rest on a further run, with no atom moved. All the others leave it out.", "The hull is built from a list of measured and predicted phases of these elements, in the same method. Most of those were relaxed by a learned potential and then loosely by DFT, which in a few left the potential's cell as it was.", "Without spin–orbit coupling, which lowers free atoms of Tl, Pb, Bi and Po, the cohesive energy is too high.", "The formation energy leaves out zero-point energy, which matters with so much hydrogen.", "An organic compound can lie far above the hull and still keep, since its bonds change only over high barriers.", "The groups are judged by their atoms' distances, and leave out bonds to metals.", "A label such as H1 counts that element's sites, in the structure's order.", "The formation energy is relative to fcc Pb, H₂ molecules, graphite and O₂ molecules.", "Our list of phases has no other structure of this formula, so none was compared.", "The gap in r²SCAN+rVV10 is typically 20 to 30% too narrow, by our tests.", "With spin–orbit coupling a gap in r²SCAN+rVV10 is usually too narrow, so it needn't be nearer the real one than the gap without."], "structure": {"cell": {"a": 4.59, "b": 7.12, "c": 17.781, "alpha": 91.51, "beta": 95.51, "gamma": 90.38}, "sites": [["Pb", "2i", 0.2229, 0.2568, 0.0411], ["H", "2i", 0.0365, 0.7001, 0.4895], ["H", "2i", 0.0747, 0.1305, 0.3128], ["H", "2i", 0.1436, 0.13, 0.458], ["H", "2i", 0.1422, 0.8556, 0.2275], ["H", "2i", 0.2017, 0.3621, 0.3155], ["H", "2i", 0.2127, 0.5406, 0.6092], ["H", "2i", 0.1772, 0.863, 0.3721], ["H", "2i", 0.2631, 0.3662, 0.4616], ["H", "2i", 0.2683, 0.5365, 0.7553], ["H", "2i", 0.2633, 0.6212, 0.2295], ["H", "2i", 0.2662, 0.2658, 0.6966], ["H", "2i", 0.3354, 0.7743, 0.6114], ["H", "2i", 0.3214, 0.6346, 0.3769], ["H", "2i", 0.3278, 0.3011, 0.8445], ["H", "2i", 0.4102, 0.7617, 0.7552], ["H", "2i", 0.3996, 0.0363, 0.6993], ["H", "2i", 0.4185, 0.0584, 0.8413], ["H", "2i", 0.4818, 0.1757, 0.5761], ["C", "2i", 0.0024, 0.2766, 0.3155], ["C", "2i", 0.0687, 0.2755, 0.4587], ["C", "2i", 0.0786, 0.7268, 0.8281], ["C", "2i", 0.1381, 0.6866, 0.6114], ["C", "2i", 0.2034, 0.6842, 0.7544], ["C", "2i", 0.2829, 0.7668, 0.0883], ["C", "2i", 0.3378, 0.7678, 0.2295], ["C", "2i", 0.3797, 0.7829, 0.3727], ["C", "2i", 0.4679, 0.1838, 0.6982], ["C", "2i", 0.4925, 0.7989, 0.1582], ["O", "2i", 0.1741, 0.6056, 0.0742], ["O", "2i", 0.1779, 0.2098, 0.1728], ["O", "2i", 0.215, 0.9027, 0.0452], ["O", "2i", 0.2282, 0.6958, 0.8904]], "relaxed_in": "r²SCAN+rVV10", "before_relaxation": {"source": "a measured one from the Crystallography Open Database", "space_group": "P-1", "cell": {"a": 4.744, "b": 7.211, "c": 17.982, "alpha": 91.74, "beta": 96.27, "gamma": 90.85}, "sites": [["Pb", "2i", 0.2141, 0.2543, 0.0417], ["H", "2i", 0.0426, 0.7004, 0.5009], ["H", "2i", 0.0473, 0.1328, 0.3101], ["H", "2i", 0.115, 0.141, 0.4562], ["H", "2i", 0.1698, 0.8339, 0.2249], ["H", "2i", 0.1797, 0.3385, 0.3152], ["H", "2i", 0.1925, 0.5655, 0.6135], ["H", "2i", 0.2222, 0.8626, 0.3665], ["H", "2i", 0.2279, 0.3514, 0.4574], ["H", "2i", 0.2363, 0.5519, 0.7548], ["H", "2i", 0.2847, 0.6268, 0.2258], ["H", "2i", 0.2949, 0.2728, 0.7013], ["H", "2i", 0.3035, 0.7759, 0.615], ["H", "2i", 0.3239, 0.6521, 0.37], ["H", "2i", 0.3678, 0.2961, 0.8497], ["H", "2i", 0.3732, 0.7563, 0.7589], ["H", "2i", 0.3965, 0.0623, 0.7048], ["H", "2i", 0.4437, 0.0809, 0.8442], ["H", "2i", 0.4808, 0.1858, 0.5878], ["C", "2i", 0, 0.266, 0.3134], ["C", "2i", 0.059, 0.271, 0.4556], ["C", "2i", 0.064, 0.726, 0.8298], ["C", "2i", 0.132, 0.696, 0.6146], ["C", "2i", 0.192, 0.686, 0.7577], ["C", "2i", 0.268, 0.767, 0.0868], ["C", "2i", 0.343, 0.759, 0.2252], ["C", "2i", 0.387, 0.782, 0.3678], ["C", "2i", 0.463, 0.193, 0.7035], ["C", "2i", 0.475, 0.792, 0.1539], ["O", "2i", 0.179, 0.6077, 0.0655], ["O", "2i", 0.189, 0.2245, 0.1734], ["O", "2i", 0.195, 0.9032, 0.0474], ["O", "2i", 0.205, 0.7124, 0.8913]]}}, "values": {"formation_energy_eV_per_atom": -0.429, "energy_above_hull_meV_per_atom": 60, "cohesive_energy_eV_per_atom": 4.48, "band_gap_eV": 4.6, "gap_is_direct": false, "least_direct_gap_eV": 4.75, "density_g_per_cm3": 2.35, "volume_Å3_per_atom": 8.76, "magnetic_order": "none", "formation_energy_with_spin_orbit_eV_per_atom": -0.419, "band_gap_with_spin_orbit_eV": 4.34, "least_direct_gap_with_spin_orbit_eV": 4.38, "covalent_groups_of_non_metals_per_formula_unit": {"C5H9O2": 2}, "dimensions_of_bonding": 2, "is_polar": false, "nearest_neighbours_Å": {"H–C": 1.09, "C–O": 1.26, "Pb–O": 2.4}, "neighbours": {"Pb": "7 O at 2.40 to 2.81 Å [1 more O at 3.32 Å]", "H1, H2, H3, H4, H5, H6, H7, H8, H9, H10, H11, H12, H13, H14, H15, H16, H17 and H18": "1 C at 1.09 to 1.10 Å", "C1, C4, C5, C7, C9 and C10": "2 H at 1.09 to 1.10 Å (104 to 109° apart) and 2 C at 1.51 to 1.53 Å (C–C–C 111 to 115°)", "C2 and C8": "3 H at 1.09 Å and 1 C at 1.52 Å", "C3 and C6": "2 O at 1.26 to 1.27 Å (121° apart) and 1 C at 1.51 Å", "O1, O3 and O4": "1 C at 1.26 to 1.27 Å and 2 Pb at 2.52 to 2.81 Å", "O2": "1 C at 1.26 Å and 1 Pb at 2.40 Å (C–O–Pb 95°)"}, "shortest_distances_of_other_pairs_Å": {"Pb–C": 2.82}, "lowest_mixture_of_other_formulas": [{"formula": "CH4", "space_group": "I-43m", "share_of_atoms": 0.556, "formation_energy_eV_per_atom": -0.258, "structure_is_from": "the Materials Project"}, {"formula": "C", "share_of_atoms": 0.172}, {"formula": "Pb3(CO3)2(OH)2", "space_group": "C2", "share_of_atoms": 0.151, "formation_energy_eV_per_atom": -1.428, "structure_is_from": "our own calculations"}, {"formula": "H2O", "space_group": "R-3", "share_of_atoms": 0.121, "formation_energy_eV_per_atom": -1.067, "structure_is_from": "the Materials Project"}], "energy_above_that_mixture_meV_per_atom": 60}, "measured": ["Measured at 100 K: a = 4.744 Å, b = 7.211 Å, c = 17.982 Å, α = 91.74°, β = 96.27° and γ = 90.85° (Journal of Materials Chemistry C, 2014; COD 7233905). The relaxed volume is 5.4% smaller. In the measured cell, the relaxed fractional coordinates put every atom but H within 0.17 Å of its measured place, and every H within 0.25 Å. A measured place of H is often rough, above all where it was found with X-rays, which hardly see H and put it too near the atom that it is bonded to. One C atom's nearest C in the measured crystal lies at 1.47 Å, and in the relaxed one those two lie 1.51 Å apart. Either the calculation or the measurement may be at fault, since published coordinates are often much less sure than the cell."], "notes_on_the_results": {"notes": ["DFT reaches this structure both by itself and after a learned potential has taken the relaxation's first steps. No distortion of lower symmetry was looked for, except any that an order of spins or orbitals brings, so the crystal may be unstable against one.", "Its volume ends 5% smaller than in the measured structure from which it began. The calculation leaves out thermal and zero-point expansion.", "Through its 7 O, Pb shares edges with 2 Pb, and corners with 2 Pb. That count leaves out C.", "The strongest bonds, judged by their lengths, form layers, and the shortest contact between those is H–H at 2.50 Å. Between atoms other than H it is C–C at 3.57 Å.", "No moments survive from a start with parallel spins.", "The band gap is indirect, from a point near k = (0.31, 0.5, −0.58) to the zone-boundary point k = (0, 0, 0.5). The least direct gap lies at the zone-boundary point k = (0, 0.5, −0.5). Here k is in the reciprocal axes of the conventional cell."]}, "run_times": {"relaxation_and_ground_state": ["The learned potential PET-MAD, first guess at the structure, which DFT may not use (66 atoms): 54 s on 4 vCPUs (AMD EPYC).", "r²SCAN+rVV10 single point, 3 runs (66 atoms): from 7 s (12 k-points) to 17 s (16 k-points, spin-polarised) on 16 vCPUs (AMD EPYC), summing to 38 s.", "r²SCAN+rVV10 relaxation, 3 runs (66 atoms): from 27 s (16 k-points, 12 steps) to 35 s (12 k-points, 14 steps) on 16 vCPUs (AMD EPYC), summing to 89 s.", "r²SCAN+rVV10 single point with band energies, 2 runs (66 atoms, 16 k-points): 18 s (bands at 67 k-points) and 25 s (bands at 45 k-points) on 16 vCPUs (AMD EPYC).", "r²SCAN+rVV10+SOC single point with band energies, 2 runs (66 atoms, 12 k-points): 22 s (bands at 14 k-points) and 41 s (with a search for the band edges over many further k-points) on 16 vCPUs (AMD EPYC).", "Together these used 66 vCPU-minutes."]}}